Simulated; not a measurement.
{"formula": "SrMg3SiN4", "space_group": "I4_1/a", "property": "relaxed structure and ground state", "method": {"name": "r²SCAN", "program": "dft", "in_general": "The crystal is relaxed with density functional theory in a plane-wave PAW code, using r²SCAN, a meta-GGA functional, with spin. DFT starts from a learned potential's guess (PET-MAD or PET-OMat) where that lies near the starting structure, and from the starting structure too where the guess goes far. A few collinear magnetic orders are tried wherever a moment survives, and the relaxation keeps the starting symmetry unless such an order lowers it. All this is at 0 K, for perfectly ordered crystals, without zero-point energy, spin–orbit coupling, a Hubbard U or long-range dispersion forces."}, "values": {"volume_Å3_per_atom": 12.48, "density_g_per_cm3": 3.62, "formation_energy_eV_per_atom": -1.182, "cohesive_energy_eV_per_atom": 4.6, "band_gap_eV": 3.16, "least_direct_gap_eV": 3.49, "magnetic_order": "none"}, "structure": {"origin_choice": 2, "cell": {"a": 11.519, "c": 13.543}, "sites": [["Sr", "16f", 0.2393, 0.0113, 0.3248], ["Mg", "16f", 0.0032, 0.3898, 0.8204], ["Mg", "16f", 0.0213, 0.4104, 0.5604], ["Mg", "16f", 0.0264, 0.4044, 0.0621], ["Si", "16f", 0.0358, 0.427, 0.3064], ["N", "16f", 0.0436, 0.096, 0.4171], ["N", "16f", 0.0531, 0.0767, 0.2001], ["N", "16f", 0.0804, 0.0749, 0.6856], ["N", "16f", 0.0934, 0.086, 0.9485]], "relaxed_in": "r²SCAN", "starting_structure": "a measured one from the Crystallography Open Database", "before_relaxation": {"space_group": "I4_1/a", "origin_choice": 2, "cell": {"a": 11.495, "c": 13.512}, "sites": [["Sr", "16f", 0.2409, 0.0068, 0.3196], ["Mg", "16f", 0.0063, 0.3931, 0.8193], ["Mg", "16f", 0.0213, 0.4104, 0.5607], ["Mg", "16f", 0.0249, 0.4056, 0.0623], ["Si", "16f", 0.0331, 0.4247, 0.3075], ["N", "16f", 0.0473, 0.0947, 0.4196], ["N", "16f", 0.0554, 0.0783, 0.1985], ["N", "16f", 0.0786, 0.0765, 0.6862], ["N", "16f", 0.0904, 0.0852, 0.9469]]}}, "measured": ["Measured at an unlisted temperature: a = 11.495 Å and c = 13.512 Å (Schmiechen et al., Chemistry of Materials, 2014; COD 4001936). The relaxed volume is 0.7% larger. In the measured cell, the relaxed fractional coordinates put every atom within 0.09 Å of its measured place."], "notes_on_the_results": {"notes": ["Relaxed SrMg₃SiN₄: space group I4_1/a, 72 atoms in the primitive cell, 12.48 Å³ per atom, 3.62 g/cm³", "Neighbours: Sr has 8 N (7 at 2.64 to 2.97 and 1 at 3.44 Å), 7 Mg at 3.17 to 3.38 Å, 3 Si (1 at 3.20, 1 at 3.22 and 1 at 3.26 Å) and 2 Sr at 3.40 Å [3 more N at 3.71 to 3.82 Å]. Mg1 has 5 N (4 at 2.07 to 2.25 and 1 at 2.79 Å) and 1 Si at 2.76 Å. Mg2 has 4 N at 2.00 to 2.18 Å [MgN₄, with angles of 83 to 124°]. Mg3 has 4 N at 2.06 to 2.23 Å [MgN₄, with angles of 96 to 121°]. Si has 4 N (1 at 1.76, 1 at 1.77 and 2 at 1.78 Å) [SiN₄ tetrahedron, angles 104 to 116°]. N1 has 1 Si at 1.78 Å, 4 Mg (3 at 2.07 to 2.18 and 1 at 2.79 Å) and 2 Sr at 2.76 and 3.44 Å. N2, N3 and N4 have 1 Si at 1.76 to 1.78 Å, 3 Mg at 2.00 to 2.25 Å and 2 Sr at 2.64 to 2.97 Å. The shortest Mg–Mg distance is 2.68 Å and Mg–Si 2.68 Å.", "Formation energy: −1.182 eV per atom, from fcc Sr (space group Fm-3m, ferromagnetic in r²SCAN, unlike the real metal; the moments lower it by about 8 meV per atom), hcp Mg (space group P6_3/mmc), Si (space group Fd-3m) and N₂ molecules.", "Magnetism: no moments survive from a start with parallel spins.", "Band gap (r²SCAN): 3.16 eV, indirect, from a point near k = (0, 0, 0.83) to Γ. The least direct gap is 3.49 eV, at a point near k = (0, 0, 0.17). Here k is in the reciprocal axes of the conventional cell."]}, "run_times": {"this_calculation": ["The learned potential PET-MAD, first guess at the structure, which DFT may not use (72 atoms): 14 s on 4 vCPUs (AMD EPYC).", "r²SCAN single point (72 atoms, 16 k-points, spin-polarised): 64 s on 4 vCPUs (Intel Xeon 6975P-C).", "r²SCAN single point (72 atoms, 4×4×4 k-mesh): 27 s on 16 vCPUs (AMD EPYC).", "r²SCAN relaxation (72 atoms, 16 k-points, 5 steps): 4 s on one H100 GPU.", "r²SCAN single point with band energies, 3 runs (72 atoms, 16 k-points): from 19 s (bands at 6 k-points) to 27 s (bands at 15 k-points) on 16 vCPUs (AMD EPYC), summing to 72 s.", "Together these used 32 vCPU-minutes and 4 s of an H100."]}}